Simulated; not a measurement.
{"formula": "CaZnSnO4", "space_group": "Imma", "property": "Mössbauer parameters", "of": {"nucleus": "119Sn"}, "method": {"name": "r²SCAN", "program": "dft", "known_error": "In our tests its isomer shifts missed 27 measured ones by 0.12 mm/s on average, and its splittings were typically a quarter off, and too large for tin(II)."}, "notes": ["The parameters are for atoms at rest. Velocities are for the γ ray of 23.87 keV. The splitting has the sign of eQVzz, for the excited level's tabulated quadrupole moment Q of −132 mb (Stone, IAEA, INDC(NDS)-0833, 2021).", "The isomer shift is against CaSnO₃ or SnO₂, from the density at the nucleus by a straight line that is fitted to the measured shifts of 27 sites. How well it ranks similar crystals hasn't been tested.", "Spin–orbit coupling is left out, which can move the gradients at and beside Sn. In our tests it moved some heavy elements' by next to nothing, and Bi's in Bi₂Se₃ by over half.", "Where the asymmetry is near 1, the signs and Vzz's axis say little.", "The remaining notes are on the crystal's structure and ground state.", "The gap of an oxide of Zn, Cd, In or tetravalent Sn in r²SCAN is often half the real one."], "values": {"sites": {"Sn": {"isomer_shift_mm_per_s": 0.23, "quadrupole_splitting_mm_per_s": 0.92, "Vzz_1e21_V_per_m2": -9.92, "asymmetry": 0.85, "Vzz_axis": "at 17° to its shortest bond (to O)"}}}, "structure": {"cell": {"a": 6.351, "b": 6.358, "c": 9.149}, "sites": [["Ca", "4e", 0, 0.25, 0.6369], ["Zn", "4c", 0.25, 0.25, 0.25], ["Sn", "4a", 0, 0, 0], ["O", "8h", 0, 0.0308, 0.2229], ["O", "8i", 0.2169, 0.25, 0.0046]], "relaxed_in": "r²SCAN", "starting_structure": "a calculated one from the Alexandria database"}, "ground_state": {"method": "r²SCAN", "program": "dft", "energy_above_hull_meV_per_atom": 94, "magnetic_order": "none"}, "notes_on_the_results": {"notes": ["By Löwdin's projections, Sn's valence shell holds 0.85 s and 1.52 p electrons, of which the p orbital along the axis of Vzz holds 0.53 electrons, and the two across it 0.50 each on average. These counts move charge from anions to cations, so they compare only between sites with like neighbours, and to about 0.03 electron. In our tests an imbalance of under 0.2 electron followed the gradient poorly. In a few test crystals an s electron was worth about +3.6 mm/s of shift, and a p electron −0.4."]}, "run_times": {"this_property": ["r²SCAN single point with electric field gradients (14 atoms, 200 k-points): 12 s on 4 vCPUs (AMD EPYC).", "r²SCAN single point (14 atoms, 200 k-points): 16 s on 4 vCPUs (AMD EPYC).", "Together these used 1.9 vCPU-minutes."]}}